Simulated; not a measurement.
{"formula": "RbTl2UBr8", "space_group": "P2/m", "property": "magnetic ground state among collinear orders", "method": {"name": "r²SCAN+rVV10", "program": "dft", "known_error": "On compounds of Ce, Yb and the actinides in our tests, it told rightly whether a magnet has a net moment or is an antiferromagnet in 29 of 41, and gave moments to 30 of 43 that have no magnetic order. Its competing phases and elements may have used any of our builds. Put on one zero, their energies agreed within 0.13 meV per atom in nine of ten, but about one magnetic run in fifty ended in another state."}, "notes": ["The moments are spins alone, and a site's is that within a sphere whose radius is about 0.4 of its atom's shortest bond.", "A label such as Br2 counts that element's sites, in the structure's order.", "The values with spin–orbit coupling rest on a further run, with no atom moved and the spins started along c. All the others leave it out. A small change in an actinide's spin doesn't show that the coupling matters little.", "A partly filled 5f shell has several states in r²SCAN, and a calculation can end in one that is up to 0.1 eV per atom above the lowest, with another gap and another ranking of the magnetic orders.", "The moments on uranium are the spins alone, without the orbital moment, which opposes the spin and is usually as large or larger. The real moments on uranium, and their order, may be quite different, or they may vanish.", "r²SCAN puts the filled 5f levels of uranium too high and the empty ones too low, so the real gap may be much wider than r²SCAN's, as it was by 1.5 to 2 eV in our tests of three dioxides."], "caution": "Some of these results are doubtful; see the notes after them.", "values": {"magnetic_order": "antiferromagnetic", "kind_of_order_is_decided_in_this_method": false, "net_moment_μB_per_formula_unit": 0.0, "site_moments_μB": {"U": [1.22, -1.22], "Br2": [0.05, -0.05], "Br3": [0.04, -0.04]}, "with_spin_orbit": {"sizes_of_spin_moments_μB": {"U": 1.11}}, "without_it_on_the_same_k_points": {"sizes_of_spin_moments_μB": {"U": 1.22}}, "list_of_orders": [{"order": "the ground state's order (spins opposed in none of the U–U pairs at 6.23 Å, all at 7.73 Å and none at 9.99 Å)", "energy_meV_per_magnetic_atom": -0.5}, {"order": "spins opposed in none of the U–U pairs at 6.23 Å, all at 7.73 Å and all at 9.99 Å", "energy_meV_per_magnetic_atom": -0.3}, {"order": "spins opposed in none of the U–U pairs at 6.23 Å, none at 7.73 Å and all at 9.99 Å", "energy_meV_per_magnetic_atom": -0.3}, {"order": "spins opposed in all of the U–U pairs at 6.23 Å, none at 7.73 Å and all at 9.99 Å", "energy_meV_per_magnetic_atom": -0.1}, {"order": "parallel spins", "energy_meV_per_magnetic_atom": 0}]}, "structure": {"cell": {"a": 6.235, "b": 9.988, "c": 7.734, "beta": 111.32}, "sites": [["Rb", "1a", 0, 0, 0], ["Tl", "2l", 0.5, 0.2235, 0.5], ["U", "1b", 0, 0.5, 0], ["Br", "2m", 0.5846, 0, 0.2664], ["Br", "2n", 0.4427, 0.5, 0.2181], ["Br", "4o", 0.0577, 0.3045, 0.7775]], "relaxed_in": "r²SCAN+rVV10", "starting_structure": "a calculated one from the Alexandria database"}, "ground_state": {"method": "r²SCAN+rVV10", "program": "dft", "energy_above_hull_meV_per_atom": 67}, "notes_on_the_results": {"notes": ["By their coarse meshes of k-points, the list's energies can be several meV off.", "The lowest orders that were compared lie within 1 meV per magnetic atom of each other, so in this method the crystal would order only below about 10 K, if at all, unless other pairs of spins couple more strongly.", "The crystal's relaxation moved far from the starting structure.", "The crystal's strongest bonds, judged by their lengths, formed layers before its relaxation, and now form a three-dimensional network.", "The magnetic order is undecided, since the lowest states are too close to rank with confidence. One of them has a net moment of 1.0 μB per formula unit, and the values are for another. Spins are parallel out to 6.23 Å, and opposed in all of the U–U pairs at 7.73 Å and in all at 7.98 Å. The spins form alternating (001) layers, 7.2 Å apart. With its spins parallel, the net moment is 1.00 μB per formula unit, which counts the spin outside the spheres too.", "This is the lowest state found from 13 collinear starts. The list's distances and energies, per U, are from rougher runs with fewer k-points, on the structure relaxed from parallel spins. With the full k-points, and relaxed only where that promised a gain, this state lies 0.4 meV per U below parallel spins. Relaxing this order promised next to no gain, so its structure is the one to which the parallel start relaxed. The gap depends on the order: in r²SCAN+rVV10 and on the same k-points, another state, with a net moment of 1.0 μB per formula unit, has a gap that is 0.05 eV narrower. The list leaves out further states, from −0.1 up."]}}